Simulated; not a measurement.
{"series": "Guests making the same hops into vacancies of amorphous W₃₆Si₁₄N₅₀, in which only the guest changes", "guest": "Mo", "host": "amorphous W₃₆Si₁₄N₅₀", "what": "One Mo atom on a site of W, hopping into a vacancy of that site's element beside it. A real glass needn't diffuse by vacancies, which can close up, above all when it's warm.", "method": "Plane-wave PAW DFT in our DFT code, in neutral cells at the host's own lattice, with a Gaussian smearing of 0.1 eV and no vibrational terms. r²SCAN relaxed the atoms to about 0.025 eV/Å, and ran climbing-image elastic bands to 0.06, at the one k-point (¼, ¼, ¼) and without the program's default test that a top has only one unstable direction. Its energies are single points with a search for lower electronic states, on a shifted 2×2×2 mesh, with a smooth cutoff centred on 510 eV, and are extrapolated to no smearing. PBEsol and RPBE have the same structures, scaled to the host's volume in that functional, with no relaxation or search of their own, so a very low barrier can come out negative. They start from r²SCAN's state, or for a foreign guest from V to Ni afresh, with a moment on it.", "search": "The learned potential PET-MAD-S 1.6 tried 24 random vacancies, each with up to three of its nearest like atoms. 24 stayed open at both ends of a hop with a barrier, and each took its easiest such hop. r²SCAN ran 12 of them for the host's own atom, and these are among those that it confirmed. So they aren't a fair sample of all its sites, and probably favour that atom over a guest. A guest starts from that atom's band. The potential also relaxed three bowed paths for it, and r²SCAN ran the lowest that went another way, if that was about as low. Other neighbours' hops, and the vacancy's way back round the guest, weren't tried.", "definitions": "The substitution energy is that of exchanging a host atom for the guest, with both elements as reservoirs. It and the binding count from any lower state to which the host relaxed once its atom was put back (host_settled_by_eV). A vacancy's formation energy is against its own element too. The binding is positive where the guest makes the vacancy cheaper to form. The barrier is the path's top over its start. The activation over the host's own atom is the guest's barrier, less that atom's on the same hop and less the binding. An element's reference is its crystal, relaxed in each functional: body-centred cubic Mo; body-centred cubic W. A rate is (kT/h) exp(−barrier/kT), with that prefactor assumed, for a guest that is already at the start. It ignores the hop back, and so is no rate of diffusion. Neighbours lie within 0.45 Å of the sum of the two covalent radii. Charges and volumes are Bader's, and are null where the program warned of unstable basins at or beside the guest, and for Be, whose charges proved erratic. Moments are Hirshfeld's, and in a host that is otherwise no magnet a small one on the cell alone may be an artefact. atoms_near lists those within 3.6 Å of the guest, by their x, y and z from it in Å. band is at the one k-point, and gives each image's distance of the guest from its start in Å, and its energy in eV. Of the other bands, an unfinished one was usually stopped as too high, so its top is no saddle, and one to no well ends under 0.05 eV below its top. band's_warnings are the program's own codes. estimated_change_at_a_relaxed_volume_eV comes from the pressures and the bulk modulus, and isn't included in any value.", "lab_check": "This sort of host hasn't been checked. In metallic glasses, changes between guests in the main method's mean activation over the host's own atom missed those in measured activation energies of diffusion by 105% of their size.", "known_errors": "Sites differ, and one guest's barriers in one host scatter by a median 60% of their mean. A missed path leaves a barrier too high. Twice as many bowed paths from another seed moved 48 barriers by a mean of 0.000 eV (0.0% of their mean size). Going from the one k-point to the mesh moved 1309 barriers of voids and vacancies by a mean of 0.05 eV (5% of their mean size), and a 3×3×3 mesh then moved 16 voids' barriers by a mean of 0.02 eV (1% of their mean size). VASP's r²SCAN, on the same structures, differed from 23 barriers by a mean of 0.005 eV (0.5% of their mean size). The test of a top's order left 13 voids' barriers unchanged, 12 of them in metallic glasses. Three more, in trial cells of nitrides, gave no comparison, as the repeat found a lower start. No larger cell was tried.", "the_host": {"cells": "3 periodic cells with no surface, chosen from four or five for a low energy and no strong Bragg peak, though so small a cell can be partly ordered or demixed. Learned potentials quenched them from the melt (NEP89, under 1 GPa, at about 100 K/ps; PET-MAD-S 1.6 at about 200 K/ps), with springs to keep hot anions from pairing. The learned PET-MAD-S 1.6 annealed each briefly and kept whichever of 410 or more local disturbances, swaps of unlike atoms among them, lowered it, and r²SCAN relaxed it to about zero stress. Such a glass can still settle further, and a deposited film can be more porous, less pure or crystalline.", "atoms_in_a_cell": {"N": 56, "Si": 16, "W": 40}, "in_r²SCAN_without_spin": {"density_g_cm3": 10.64, "one_cell's_rough_bulk_modulus_GPa": 210, "states_at_the_Fermi_level_per_eV_and_atom": 0.23}}, "over_the_hops": {"on_W_sites": {"substitution_energy_eV": {"count": 4, "mean": {"r²SCAN": -0.34, "PBEsol": -0.3, "RPBE": -0.33}, "r²SCAN's_range": [-0.45, -0.17], "r²SCAN's_standard_error": 0.06, "methods'_agreement_beyond_0.05_eV": {"on_each_member's_sign": {"agree": 4, "disagree": 0}, "on_each_pair's_order": {"agree": 5, "disagree": 0, "too_close_to_tell": 1}}}, "activation_over_the_host's_own_atom_eV": {"count": 4, "mean": {"r²SCAN": -0.12, "PBEsol": -0.09, "RPBE": -0.1}, "r²SCAN's_range": [-0.37, 0.25], "r²SCAN's_standard_error": 0.13, "methods'_agreement_beyond_0.05_eV": {"on_each_member's_sign": {"agree": 4, "disagree": 0}, "on_each_pair's_order": {"agree": 6, "disagree": 0}}}}}, "hops": [{"hop": 1, "cell": 1, "between_sites_of": "W", "substitution_energy_eV": {"r²SCAN": -0.45, "PBEsol": -0.39, "RPBE": -0.44}, "activation_over_the_host's_own_atom_eV": {"r²SCAN": -0.13, "PBEsol": -0.1, "RPBE": -0.1}, "in_r²SCAN": {"with_no_vacancy": {"distance_from_the_site_Å": 0.0, "neighbours": {"N": {"count": 2, "shortest_Å": 2.14, "mean_Å": 2.2}, "Si": {"count": 3, "shortest_Å": 2.64, "mean_Å": 2.7}, "W": {"count": 4, "shortest_Å": 2.53, "mean_Å": 2.72}}, "charge_e": 0.73, "volume_Å³": 15.3, "moment_μB": 0.3, "cell's_moment_μB": 0.2, "moment's_size_in_each_method_μB": {"r²SCAN": 0.3, "PBEsol": 0.0, "RPBE": 0.0}}, "at_the_start": {"neighbours": {"N": {"count": 1, "shortest_Å": 1.99, "mean_Å": 1.99}, "Si": {"count": 3, "shortest_Å": 2.46, "mean_Å": 2.63}, "W": {"count": 4, "shortest_Å": 2.63, "mean_Å": 2.9}}, "charge_e": 0.76, "volume_Å³": 17.1, "moment_μB": 0.0, "cell's_moment_μB": 0.6, "atoms_near": "N -0.64 -1.65 0.90; Si 0.59 -0.68 -2.29; W 2.33 -1.16 -0.39; Si 0.39 1.85 1.83; Si 2.29 1.43 -0.77; N 0.97 2.02 -1.73; W 0.45 -2.81 -0.52; W -2.64 -1.02 0.70; W -1.66 0.34 -2.68; N 2.58 -1.18 1.55; N -2.47 -1.48 -1.47; N 0.45 3.28 0.98; N 1.60 1.18 2.94"}, "at_the_top": {"neighbours": {"N": {"count": 1, "shortest_Å": 2.19, "mean_Å": 2.19}, "Si": {"count": 3, "shortest_Å": 2.43, "mean_Å": 2.5}, "W": {"count": 4, "shortest_Å": 2.59, "mean_Å": 3.03}}, "volume_Å³": 18.1, "moment_μB": 0.5, "cell's_moment_μB": 0.6, "moment's_size_in_each_method_μB": {"r²SCAN": 0.5, "PBEsol": 0.0, "RPBE": 0.0}, "atoms_near": "N 0.81 1.48 -1.40; Si 0.39 -1.29 -2.02; Si 2.27 0.98 -0.52; Si 0.32 1.31 2.17; W 2.06 -1.56 -0.03; N 0.33 2.70 1.27; W -1.82 -0.15 -2.44; N -1.17 -2.67 1.03; W -2.71 -1.34 0.92; W 0.27 -3.29 -0.22; N -2.60 -1.94 -1.18; N 2.39 -1.70 1.86; N -2.74 1.67 -1.41"}, "moving_most_across_the_top": "the guest", "at_the_end": {"neighbours": {"N": {"count": 4, "shortest_Å": 2.04, "mean_Å": 2.18}, "Si": {"count": 1, "shortest_Å": 2.49, "mean_Å": 2.49}, "W": {"count": 5, "shortest_Å": 3.06, "mean_Å": 3.19}}, "charge_e": 1.29, "volume_Å³": 15.8, "moment_μB": 0.7, "cell's_moment_μB": 0.7, "moment's_size_in_each_method_μB": {"r²SCAN": 0.7, "PBEsol": 0.0, "RPBE": 0.0}}, "jump_Å": 2.07, "neighbours_left_behind": 5, "other_atoms_that_moved_over_1_Å": [], "band": [[0.0, 0.0], [0.1, 0.12], [0.3, 0.21], [0.6, 0.36], [1.0, -0.39], [1.0, -0.48], [1.3, -0.03], [1.9, -0.92], [2.1, -1.26]], "moved_with_spin": false, "rise_in_the_cell's_pressure_from_start_to_top_GPa": 0.75, "estimated_change_at_a_relaxed_volume_eV": {"barrier": -0.03}}}, {"hop": 2, "cell": 1, "between_sites_of": "W", "substitution_energy_eV": {"r²SCAN": -0.17, "PBEsol": -0.13, "RPBE": -0.16}, "activation_over_the_host's_own_atom_eV": {"r²SCAN": -0.37, "PBEsol": -0.32, "RPBE": -0.35}, "in_r²SCAN": {"with_no_vacancy": {"distance_from_the_site_Å": 0.0, "neighbours": {"N": {"count": 4, "shortest_Å": 1.97, "mean_Å": 2.05}, "Si": {"count": 1, "shortest_Å": 2.86, "mean_Å": 2.86}, "W": {"count": 7, "shortest_Å": 2.74, "mean_Å": 3.13}}, "charge_e": 1.47, "volume_Å³": 12.8, "moment_μB": 0.0}, "at_the_start": {"neighbours": {"N": {"count": 4, "shortest_Å": 1.9, "mean_Å": 2.03}, "Si": {"count": 1, "shortest_Å": 2.9, "mean_Å": 2.9}, "W": {"count": 7, "shortest_Å": 2.77, "mean_Å": 3.19}}, "charge_e": 1.6, "volume_Å³": 12.7, "moment_μB": 0.0, "atoms_near": "N -1.89 0.20 0.10; N 0.16 -1.96 -0.06; N 0.30 1.49 -1.44; N 1.66 1.06 0.84; W -0.01 -1.92 -1.99; W 0.81 -0.26 2.75; Si 2.81 0.60 -0.42; N -1.30 -0.56 -2.62; N -1.30 0.11 2.71; W -1.37 1.43 -2.52; W 1.71 0.53 -2.70; N 2.18 -1.68 1.84; W -2.86 -1.03 -1.44; W 0.60 -2.86 1.69; W -2.96 0.94 1.54; Si 1.74 2.76 1.23"}, "at_the_top": {"neighbours": {"N": {"count": 4, "shortest_Å": 1.86, "mean_Å": 2.15}, "W": {"count": 5, "shortest_Å": 2.78, "mean_Å": 2.92}}, "charge_e": 1.51, "volume_Å³": 13.6, "moment_μB": 0.0}, "moving_most_across_the_top": "the guest", "at_the_end": {"neighbours": {"N": {"count": 5, "shortest_Å": 2.08, "mean_Å": 2.14}, "W": {"count": 9, "shortest_Å": 2.62, "mean_Å": 3.04}}, "volume_Å³": 12.7, "moment_μB": 0.0}, "jump_Å": 2.56, "neighbours_left_behind": 5, "other_atoms_that_moved_over_1_Å": [], "band": [[0.0, 0.0], [0.1, 0.0], [0.2, 0.35], [0.7, 0.86], [1.2], [1.8, 0.5], [2.2, 0.09], [2.3, -0.32], [2.3, -0.32], [2.4, -0.27], [2.6, -0.52]], "moved_with_spin": false, "rise_in_the_cell's_pressure_from_start_to_top_GPa": -0.01, "estimated_change_at_a_relaxed_volume_eV": {"barrier": 0.0}}}, {"hop": 3, "cell": 2, "between_sites_of": "W", "substitution_energy_eV": {"r²SCAN": -0.41, "PBEsol": -0.38, "RPBE": -0.4}, "activation_over_the_host's_own_atom_eV": {"r²SCAN": -0.22, "PBEsol": -0.19, "RPBE": -0.19}, "in_r²SCAN": {"with_no_vacancy": {"distance_from_the_site_Å": 0.1, "neighbours": {"N": {"count": 4, "shortest_Å": 2.05, "mean_Å": 2.2}, "Si": {"count": 2, "shortest_Å": 2.55, "mean_Å": 2.63}, "W": {"count": 7, "shortest_Å": 2.71, "mean_Å": 2.98}}, "charge_e": null, "moment_μB": 0.0, "cell's_moment_μB": 0.4}, "at_the_start": {"neighbours": {"N": {"count": 4, "shortest_Å": 2.02, "mean_Å": 2.2}, "Si": {"count": 2, "shortest_Å": 2.46, "mean_Å": 2.62}, "W": {"count": 6, "shortest_Å": 2.86, "mean_Å": 3.03}}, "charge_e": null, "moment_μB": 0.0, "atoms_near": "N 0.61 -1.61 1.06; N -0.23 0.59 -2.06; N 0.87 1.09 1.77; N -0.41 -1.86 -1.40; Si -1.67 1.70 0.59; Si 0.42 -0.96 -2.58; W 2.30 -0.37 1.66; W 2.12 -1.93 -0.39; W 1.61 2.40 0.50; W -0.11 2.50 -1.55; W -2.76 -0.67 0.91; N 1.92 2.24 -1.57; Si -2.07 -2.14 -1.66; N 2.19 -1.10 -2.41; W 3.23 0.64 -1.34"}, "at_the_top": {"neighbours": {"N": {"count": 3, "shortest_Å": 1.98, "mean_Å": 2.2}, "Si": {"count": 1, "shortest_Å": 2.36, "mean_Å": 2.36}, "W": {"count": 7, "shortest_Å": 2.79, "mean_Å": 3.09}}, "charge_e": 0.87, "volume_Å³": 16.4, "moment_μB": 0.0, "atoms_near": "N 1.36 0.92 1.11; N 0.89 -1.81 -0.02; Si -1.75 1.46 -0.61; N -0.81 0.79 2.34; W 1.67 2.20 -0.41; W 2.63 -0.62 0.89; W -2.71 -1.01 -0.11; W 0.20 2.35 1.86; W -0.10 2.07 -2.42; N -0.14 0.37 -3.33; N -0.33 -2.23 -2.51; W 2.20 -2.13 -1.51; W -2.68 1.25 1.90"}, "moving_most_across_the_top": "the guest", "at_the_end": {"neighbours": {"N": {"count": 4, "shortest_Å": 2.06, "mean_Å": 2.1}, "Si": {"count": 1, "shortest_Å": 2.78, "mean_Å": 2.78}, "W": {"count": 7, "shortest_Å": 2.64, "mean_Å": 3.04}}, "charge_e": 1.27, "volume_Å³": 14.4, "moment_μB": 0.0}, "jump_Å": 2.37, "neighbours_left_behind": 7, "other_atoms_that_moved_over_1_Å": [], "band": [[0.0, 0.0], [0.1, 0.16], [0.6, 1.01], [1.0, 1.7], [1.4, 1.37], [1.8, 0.84], [2.2, -0.1], [2.4, -0.47]], "moved_with_spin": false, "rise_in_the_cell's_pressure_from_start_to_top_GPa": 0.95, "estimated_change_at_a_relaxed_volume_eV": {"barrier": 0.01}}}, {"hop": 4, "cell": 3, "between_sites_of": "W", "substitution_energy_eV": {"r²SCAN": -0.33, "PBEsol": -0.31, "RPBE": -0.31}, "activation_over_the_host's_own_atom_eV": {"r²SCAN": 0.25, "PBEsol": 0.26, "RPBE": 0.23}, "host_settled_by_eV": {"r²SCAN": 0.08}, "in_r²SCAN": {"with_no_vacancy": {"distance_from_the_site_Å": 0.3, "neighbours": {"N": {"count": 3, "shortest_Å": 2.02, "mean_Å": 2.11}, "Si": {"count": 2, "shortest_Å": 2.52, "mean_Å": 2.79}, "W": {"count": 5, "shortest_Å": 2.61, "mean_Å": 2.77}}, "charge_e": 0.91, "volume_Å³": 14.5, "moment_μB": 0.0}, "at_the_start": {"neighbours": {"N": {"count": 4, "shortest_Å": 1.96, "mean_Å": 2.02}, "Si": {"count": 2, "shortest_Å": 2.88, "mean_Å": 2.89}, "W": {"count": 4, "shortest_Å": 2.78, "mean_Å": 2.9}}, "charge_e": 1.61, "volume_Å³": 12.4, "moment_μB": 0.0, "atoms_near": "N 0.46 1.82 0.56; N 1.83 -0.75 -0.12; N 0.03 0.18 -2.03; N 0.10 -1.23 1.70; W -1.51 -0.14 2.32; W -1.87 0.87 -1.88; Si -0.97 -2.69 0.28; Si -0.99 2.71 0.37; W 1.46 -2.52 0.60; W -2.83 -1.13 -0.41; Si 0.98 -0.82 -3.02; N -2.17 1.96 1.48; Si 2.02 2.57 0.63; Si 3.21 -0.76 -1.12; N -3.28 -0.55 1.38"}, "at_the_top": {"neighbours": {"N": {"count": 4, "shortest_Å": 1.92, "mean_Å": 1.99}, "Si": {"count": 1, "shortest_Å": 2.75, "mean_Å": 2.75}, "W": {"count": 2, "shortest_Å": 2.89, "mean_Å": 2.92}}, "charge_e": 1.87, "volume_Å³": 13.5, "moment_μB": 0.6, "cell's_moment_μB": 1.2, "moment's_size_in_each_method_μB": {"r²SCAN": 0.6, "PBEsol": 0.0, "RPBE": 0.0}, "atoms_near": "N 1.14 -1.30 -0.84; N -0.54 1.86 -0.11; N -0.77 -1.43 1.05; N 1.88 1.10 0.13; Si 1.02 2.55 -0.12; N -0.84 0.14 -2.67; W 0.33 -2.87 -0.02; W -2.45 -0.28 1.61; N 1.14 -0.33 2.92; Si 2.42 -1.05 -1.96; Si -2.03 2.62 -0.28; Si -1.99 -2.79 -0.68; Si 3.55 0.58 -0.10"}, "moving_most_across_the_top": "the guest", "at_the_end": {"neighbours": {"N": {"count": 5, "shortest_Å": 1.94, "mean_Å": 2.02}, "Si": {"count": 1, "shortest_Å": 2.73, "mean_Å": 2.73}, "W": {"count": 4, "shortest_Å": 2.96, "mean_Å": 3.18}}, "charge_e": 1.92, "volume_Å³": 12.0, "moment_μB": 0.4, "cell's_moment_μB": 0.3, "moment's_size_in_each_method_μB": {"r²SCAN": 0.4, "PBEsol": 0.0, "RPBE": 0.0}}, "jump_Å": 2.1, "neighbours_left_behind": 5, "other_atoms_that_moved_over_1_Å": [], "band": [[0.0, 0.0], [0.2, 0.26], [0.6, 1.08], [1.2, 1.64], [1.7, 0.91], [2.1, 0.17], [2.1, 0.02]], "moved_with_spin": false, "rise_in_the_cell's_pressure_from_start_to_top_GPa": 0.61, "estimated_change_at_a_relaxed_volume_eV": {"barrier": 0.01}}}], "run_times": ["r²SCAN relaxations and elastic bands in our DFT code, for a hop into a vacancy, 8 runs (111 atoms): 32 to 62 s each on one H200.", "searches for lower electronic states, and single points in r²SCAN, PBEsol and RPBE, in our DFT code, 15 runs (111 to 112 atoms): 30 to 115 s each on one H200.", "a search for paths on the learned potential PET-MAD-S 1.6, 4 runs (111 atoms): 505 to 875 s each on 4 vCPUs (AMD EPYC, Intel Xeon).", "r²SCAN relaxations in our DFT code, of a guest on the host's site, 4 runs (112 atoms): 143 to 157 s each on 8 vCPUs (AMD EPYC).", "r²SCAN relaxation of an element's crystal in our DFT code, 2 runs (1 atoms): 9 s each on 8 vCPUs (AMD EPYC).", "PBEsol relaxation of an element's crystal in our DFT code, 2 runs (1 atoms): 7 s each on 8 vCPUs (AMD EPYC).", "RPBE relaxation of an element's crystal in our DFT code, 2 runs (1 atoms): 6 to 8 s each on 8 vCPUs (AMD EPYC).", "searches for lower electronic states, and single points in r²SCAN, PBEsol and RPBE, in our DFT code (112 atoms): 33 s on one H100."]}